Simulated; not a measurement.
{"material": "amorphous Ti₀.₆Zr₀.₄O₁.₂₂N₀.₅₂ on 4H-SiC", "family": "amorphous insulators on GaN and silicon carbide", "design": {"channel": "4H-SiC", "host": "Ti", "guest": "Zr", "share": 0.4, "nitrogen": 0.3}, "what": "one periodic stack of amorphous Ti₀.₆Zr₀.₄O₁.₂₂N₀.₅₂ and 4H-SiC(0001), with two interfaces", "formula": "Ti22Zr15C120H24N22O53Si120", "method": "Quenched from the melt with the learned potential PET-MAD, and partly relaxed in r²SCAN with the channel's inner planes held. The barriers use this stack's line-up, HSE06 edges for the channel, and dielectric-dependent PBE0 edges for the vibrating glass. The channel is two mirrored halves, whose backs are capped with hydrogen and face each other across a gap.", "check_against_measurements": {"summary": "Barriers for holes were compared with 18 photoemission values from three groups, mostly of simple oxides on GaN. A change of insulator within one group's values was 0.63 eV off, against 1.03 eV for predicting no change, but among the metal oxides alone it was hardly better than predicting no change. Barriers for electrons failed the same check (1.6 eV off, no better than no change), and oxynitrides, the interface's own dipole and the other properties are unchecked.", "properties": {"barrier for holes": {"bar": "missed, with an error in a change of 0.63 eV, where 0.5 was allowed and predicting no change gives 1.03", "least_change_taken_as_resolved": "0.65 eV"}}, "failed": {"barrier for electrons": "an error in a change of 1.63 eV, against a bar of 0.50 and 1.60 for predicting no change"}}, "known_limit": "Against 12 measured cases on GaN and SiC, ten of this method's conduction edges were within about 0.8 eV, as often high as low. MgO's was about 3 eV too low, and that of an oxide of Al and Ti 1.5 eV too high. So a change in the barrier for electrons between insulators was no better than predicting none.", "caveats": ["By our own rule, a cell is partly crystallised if its cations' strongest Bragg peak is over half a perfect crystal's. Glassy ones have 0.15 to 0.4 of it, and some lie between.", "The hybrid's gaps of these glasses can miss those of real films by about 2 eV either way. Silica's is 9.9 eV against a measured 8.9 (Afanas'ev and Stesmans, 2000), and MgO's barriers on GaN are 2.3 eV for holes and 0.1 for electrons, against a measured 1.2 and 2.8 (Supardan and colleagues, 2019)."], "quench_ps": 13.8, "partly_crystallised": false, "strongest_bragg_peak_of_the_cations": 0.241, "barriers_ev": {"electrons": -0.742, "holes": 0.86}, "r2scan_gap_at_one_k_point_ev": 1.657, "largest_force_left_ev_angstrom": 0.087, "structure_from_learned_potential": {"lattice_angstrom": [[9.228, 5.328, 0.0], [-9.228, 5.328, 0.0], [0.0, 0.0, 43.515]], "sites_fractional": [["Si", 0.999, 0.501, 0.63], ["Si", 0.1643, 0.8352, 0.6301], ["Si", 0.9965, 0.9963, 0.6291], ["Si", 0.1629, 0.3341, 0.63], ["Si", 0.3326, 0.6723, 0.6311], ["Si", 0.3331, 0.17, 0.6294], ["Si", 0.4981, 0.5048, 0.6302], ["Si", 0.6661, 0.8359, 0.6294], ["Si", 0.4977, 0.9998, 0.6302], ["Si", 0.6666, 0.3346, 0.6296], ["Si", 0.8341, 0.6671, 0.6278], ["Si", 0.8356, 0.1713, 0.631], ["C", 0.1661, 0.6689, 0.6161], ["C", 0.3324, 0.0023, 0.6158], ["C", 0.1645, 0.1667, 0.6158], ["C", 0.3315, 0.5033, 0.6161], ["C", 0.4988, 0.8351, 0.6153], ["C", 0.5006, 0.3377, 0.6159], ["C", 0.666, 0.6678, 0.6155], ["C", 0.8329, 0.0029, 0.6159], ["C", 0.6656, 0.1671, 0.6163], ["C", 0.8321, 0.4993, 0.6148], ["C", 0.9994, 0.8331, 0.614], ["C", 0.9995, 0.3356, 0.615], ["Si", 0.1667, 0.6668, 0.5723], ["Si", 0.333, 0.0003, 0.5722], ["Si", 0.1661, 0.1666, 0.5721], ["Si", 0.3329, 0.5009, 0.5723], ["Si", 0.4995, 0.8336, 0.572], ["Si", 0.5003, 0.3344, 0.5721], ["Si", 0.6661, 0.6666, 0.5719], ["Si", 0.8332, 0.0009, 0.5722], ["Si", 0.6666, 0.1666, 0.5723], ["Si", 0.8331, 0.4995, 0.5717], ["Si", 0.0002, 0.8333, 0.5714], ["Si", 1.0, 0.3337, 0.572], ["C", 0.1667, 0.5, 0.5576], ["C", 0.3333, 0.8333, 0.5576], ["C", 0.1667, 1.0, 0.5576], ["C", 0.3333, 0.3333, 0.5576], ["C", 0.5, 0.6667, 0.5576], ["C", 0.5, 0.1667, 0.5576], ["C", 0.6667, 0.5, 0.5576], ["C", 0.8333, 0.8333, 0.5576], ["C", 0.6667, 1.0, 0.5576], ["C", 0.8333, 0.3333, 0.5576], ["C", 0.0, 0.6667, 0.5576], ["C", 0.0, 0.1667, 0.5576], ["Si", 0.1667, 0.5, 0.514], ["Si", 0.3333, 0.8333, 0.514], ["Si", 0.1667, 1.0, 0.514], ["Si", 0.3333, 0.3333, 0.514], ["Si", 0.5, 0.6667, 0.514], ["Si", 0.5, 0.1667, 0.514], ["Si", 0.6667, 0.5, 0.514], ["Si", 0.8333, 0.8333, 0.514], ["Si", 0.6667, 1.0, 0.514], ["Si", 0.8333, 0.3333, 0.514], ["Si", 0.0, 0.6667, 0.514], ["Si", 0.0, 0.1667, 0.514], ["C", 0.1667, 0.6667, 0.4996], ["C", 0.3333, 0.0, 0.4996], ["C", 0.1667, 0.1667, 0.4996], ["C", 0.3333, 0.5, 0.4996], ["C", 0.5, 0.8333, 0.4996], ["C", 0.5, 0.3333, 0.4996], ["C", 0.6667, 0.6667, 0.4996], ["C", 0.8333, 0.0, 0.4996], ["C", 0.6667, 0.1667, 0.4996], ["C", 0.8333, 0.5, 0.4996], ["C", 0.0, 0.8333, 0.4996], ["C", 0.0, 0.3333, 0.4996], ["Si", 0.1667, 0.6667, 0.4562], ["Si", 0.3333, 0.0, 0.4562], ["Si", 0.1667, 0.1667, 0.4562], ["Si", 0.3333, 0.5, 0.4562], ["Si", 0.5, 0.8333, 0.4562], ["Si", 0.5, 0.3333, 0.4562], ["Si", 0.6667, 0.6667, 0.4562], ["Si", 0.8333, 0.0, 0.4562], ["Si", 0.6667, 0.1667, 0.4562], ["Si", 0.8333, 0.5, 0.4562], ["Si", 0.0, 0.8333, 0.4562], ["Si", 0.0, 0.3333, 0.4562], ["C", 1.0, 0.5, 0.4418], ["C", 0.1667, 0.8333, 0.4418], ["C", 0.0, 0.0, 0.4418], ["C", 0.1667, 0.3333, 0.4418], ["C", 0.3333, 0.6667, 0.4418], ["C", 0.3333, 0.1667, 0.4418], ["C", 0.5, 0.5, 0.4418], ["C", 0.6667, 0.8333, 0.4418], ["C", 0.5, 1.0, 0.4418], ["C", 0.6667, 0.3333, 0.4418], ["C", 0.8333, 0.6667, 0.4418], ["C", 0.8333, 0.1667, 0.4418], ["Si", 1.0, 0.5, 0.3983], ["Si", 0.1667, 0.8333, 0.3983], ["Si", 0.0, 0.0, 0.3983], ["Si", 0.1667, 0.3333, 0.3983], ["Si", 0.3333, 0.6667, 0.3983], ["Si", 0.3333, 0.1667, 0.3983], ["Si", 0.5, 0.5, 0.3983], ["Si", 0.6667, 0.8333, 0.3983], ["Si", 0.5, 1.0, 0.3983], ["Si", 0.6667, 0.3333, 0.3983], ["Si", 0.8333, 0.6667, 0.3983], ["Si", 0.8333, 0.1667, 0.3983], ["C", 0.1667, 0.6667, 0.3838], ["C", 0.3333, 0.0, 0.3838], ["C", 0.1667, 0.1667, 0.3838], ["C", 0.3333, 0.5, 0.3838], ["C", 0.5, 0.8333, 0.3838], ["C", 0.5, 0.3333, 0.3838], ["C", 0.6667, 0.6667, 0.3838], ["C", 0.8333, 0.0, 0.3838], ["C", 0.6667, 0.1667, 0.3838], ["C", 0.8333, 0.5, 0.3838], ["C", 0.0, 0.8333, 0.3838], ["C", 0.0, 0.3333, 0.3838], ["H", 0.1667, 0.6667, 0.3592], ["H", 0.3333, 0.0, 0.3592], ["H", 0.1667, 0.1667, 0.3592], ["H", 0.3333, 0.5, 0.3592], ["H", 0.5, 0.8333, 0.3592], ["H", 0.5, 0.3333, 0.3592], ["H", 0.6667, 0.6667, 0.3592], ["H", 0.8333, 0.0, 0.3592], ["H", 0.6667, 0.1667, 0.3592], ["H", 0.8333, 0.5, 0.3592], ["H", 0.0, 0.8333, 0.3592], ["H", 0.0, 0.3333, 0.3592], ["Si", 0.997, 0.5001, 0.9984], ["Si", 0.168, 0.8356, 0.9975], ["Si", 0.0021, 0.0062, 0.9971], ["Si", 0.172, 0.3352, 0.001], ["Si", 0.332, 0.6645, 0.9987], ["Si", 0.3314, 0.1653, 0.9987], ["Si", 0.5012, 0.503, 0.0003], ["Si", 0.6659, 0.8338, 0.0006], ["Si", 0.4986, 0.0029, 0.0012], ["Si", 0.6697, 0.3399, 0.9989], ["Si", 0.8292, 0.6736, 0.9997], ["Si", 0.8349, 0.1703, 0.0011], ["C", 0.1654, 0.667, 0.0124], ["C", 0.3318, 0.0009, 0.0142], ["C", 0.1679, 0.1672, 0.0143], ["C", 0.3349, 0.5024, 0.0152], ["C", 0.4983, 0.8341, 0.0138], ["C", 0.4989, 0.3332, 0.0135], ["C", 0.6642, 0.6688, 0.0155], ["C", 0.8335, 0.0014, 0.0137], ["C", 0.6673, 0.1705, 0.0143], ["C", 0.8346, 0.5057, 0.014], ["C", 0.0016, 0.8379, 0.0125], ["C", 0.0025, 0.3363, 0.0138], ["Si", 0.1661, 0.6666, 0.0569], ["Si", 0.3326, 0.0002, 0.0577], ["Si", 0.1671, 0.1664, 0.0576], ["Si", 0.3337, 0.5005, 0.0581], ["Si", 0.4994, 0.8329, 0.0577], ["Si", 0.4995, 0.333, 0.0573], ["Si", 0.6662, 0.6669, 0.0583], ["Si", 0.8338, 0.0, 0.0576], ["Si", 0.6667, 0.1676, 0.0578], ["Si", 0.8338, 0.5012, 0.0574], ["Si", 0.0007, 0.8345, 0.0568], ["Si", 0.0006, 0.3342, 0.0577], ["C", 0.1667, 0.5, 0.0722], ["C", 0.3333, 0.8333, 0.0722], ["C", 0.1667, 1.0, 0.0722], ["C", 0.3333, 0.3333, 0.0722], ["C", 0.5, 0.6667, 0.0722], ["C", 0.5, 0.1667, 0.0722], ["C", 0.6667, 0.5, 0.0722], ["C", 0.8333, 0.8333, 0.0722], ["C", 0.6667, 1.0, 0.0722], ["C", 0.8333, 0.3333, 0.0722], ["C", 0.0, 0.6667, 0.0722], ["C", 0.0, 0.1667, 0.0722], ["Si", 0.1667, 0.5, 0.1157], ["Si", 0.3333, 0.8333, 0.1157], ["Si", 0.1667, 1.0, 0.1157], ["Si", 0.3333, 0.3333, 0.1157], ["Si", 0.5, 0.6667, 0.1157], ["Si", 0.5, 0.1667, 0.1157], ["Si", 0.6667, 0.5, 0.1157], ["Si", 0.8333, 0.8333, 0.1157], ["Si", 0.6667, 1.0, 0.1157], ["Si", 0.8333, 0.3333, 0.1157], ["Si", 0.0, 0.6667, 0.1157], ["Si", 0.0, 0.1667, 0.1157], ["C", 0.1667, 0.6667, 0.1302], ["C", 0.3333, 0.0, 0.1302], ["C", 0.1667, 0.1667, 0.1302], ["C", 0.3333, 0.5, 0.1302], ["C", 0.5, 0.8333, 0.1302], ["C", 0.5, 0.3333, 0.1302], ["C", 0.6667, 0.6667, 0.1302], ["C", 0.8333, 0.0, 0.1302], ["C", 0.6667, 0.1667, 0.1302], ["C", 0.8333, 0.5, 0.1302], ["C", 0.0, 0.8333, 0.1302], ["C", 0.0, 0.3333, 0.1302], ["Si", 0.1667, 0.6667, 0.1736], ["Si", 0.3333, 0.0, 0.1736], ["Si", 0.1667, 0.1667, 0.1736], ["Si", 0.3333, 0.5, 0.1736], ["Si", 0.5, 0.8333, 0.1736], ["Si", 0.5, 0.3333, 0.1736], ["Si", 0.6667, 0.6667, 0.1736], ["Si", 0.8333, 0.0, 0.1736], ["Si", 0.6667, 0.1667, 0.1736], ["Si", 0.8333, 0.5, 0.1736], ["Si", 0.0, 0.8333, 0.1736], ["Si", 0.0, 0.3333, 0.1736], ["C", 1.0, 0.5, 0.1879], ["C", 0.1667, 0.8333, 0.1879], ["C", 0.0, 0.0, 0.1879], ["C", 0.1667, 0.3333, 0.1879], ["C", 0.3333, 0.6667, 0.1879], ["C", 0.3333, 0.1667, 0.1879], ["C", 0.5, 0.5, 0.1879], ["C", 0.6667, 0.8333, 0.1879], ["C", 0.5, 1.0, 0.1879], ["C", 0.6667, 0.3333, 0.1879], ["C", 0.8333, 0.6667, 0.1879], ["C", 0.8333, 0.1667, 0.1879], ["Si", 1.0, 0.5, 0.2314], ["Si", 0.1667, 0.8333, 0.2314], ["Si", 0.0, 0.0, 0.2314], ["Si", 0.1667, 0.3333, 0.2314], ["Si", 0.3333, 0.6667, 0.2314], ["Si", 0.3333, 0.1667, 0.2314], ["Si", 0.5, 0.5, 0.2314], ["Si", 0.6667, 0.8333, 0.2314], ["Si", 0.5, 1.0, 0.2314], ["Si", 0.6667, 0.3333, 0.2314], ["Si", 0.8333, 0.6667, 0.2314], ["Si", 0.8333, 0.1667, 0.2314], ["C", 0.1667, 0.6667, 0.2459], ["C", 0.3333, 0.0, 0.2459], ["C", 0.1667, 0.1667, 0.2459], ["C", 0.3333, 0.5, 0.2459], ["C", 0.5, 0.8333, 0.2459], ["C", 0.5, 0.3333, 0.2459], ["C", 0.6667, 0.6667, 0.2459], ["C", 0.8333, 0.0, 0.2459], ["C", 0.6667, 0.1667, 0.2459], ["C", 0.8333, 0.5, 0.2459], ["C", 0.0, 0.8333, 0.2459], ["C", 0.0, 0.3333, 0.2459], ["H", 0.1667, 0.6667, 0.2705], ["H", 0.3333, 0.0, 0.2705], ["H", 0.1667, 0.1667, 0.2705], ["H", 0.3333, 0.5, 0.2705], ["H", 0.5, 0.8333, 0.2705], ["H", 0.5, 0.3333, 0.2705], ["H", 0.6667, 0.6667, 0.2705], ["H", 0.8333, 0.0, 0.2705], ["H", 0.6667, 0.1667, 0.2705], ["H", 0.8333, 0.5, 0.2705], ["H", 0.0, 0.8333, 0.2705], ["H", 0.0, 0.3333, 0.2705], ["N", 0.2087, 0.6496, 0.7817], ["Ti", 0.512, 0.3307, 0.9375], ["O", 0.4817, 0.1707, 0.9104], ["N", 0.7771, 0.7577, 0.791], ["O", 0.4976, 0.7768, 0.8517], ["Zr", 0.4728, 0.4543, 0.8756], ["O", 0.1405, 0.4413, 0.7277], ["O", 0.1887, 0.8463, 0.96], ["O", 0.4827, 0.5085, 0.669], ["Zr", 0.6754, 0.2913, 0.8818], ["O", 0.6386, 0.1959, 0.794], ["N", 0.6579, 0.0961, 0.7334], ["Zr", 0.5199, 0.7007, 0.6989], ["O", 0.3422, 0.6928, 0.6692], ["Ti", 0.6084, 0.9531, 0.8718], ["N", 0.6223, 0.1081, 0.849], ["N", 0.327, 0.903, 0.8313], ["Ti", 0.9919, 0.503, 0.8607], ["Ti", 0.3551, 0.5081, 0.9383], ["O", 0.8529, 0.3834, 0.7198], ["O", 0.0936, 0.1294, 0.774], ["O", 0.037, 0.9427, 0.724], ["Zr", 0.3072, 0.7066, 0.8264], ["O", 0.2173, 0.0681, 0.8318], ["Ti", 0.9929, 0.8305, 0.6908], ["O", 0.3398, 0.3341, 0.9137], ["O", 0.7934, 0.0115, 0.7848], ["Zr", 0.8379, 0.5478, 0.9344], ["O", 0.7634, 0.9466, 0.8431], ["O", 0.5735, 0.3109, 0.731], ["O", 0.7886, 0.4365, 0.8431], ["N", 0.638, 0.4553, 0.9058], ["Ti", 0.3434, 0.6099, 0.7619], ["N", 0.2931, 0.252, 0.7269], ["Ti", 0.8774, 0.8974, 0.8817], ["N", 0.5036, 0.509, 0.9603], ["O", 0.7181, 0.8959, 0.9035], ["Zr", 0.809, 0.1687, 0.8167], ["O", 0.6404, 0.4783, 0.7767], ["O", 0.4803, 0.9179, 0.9062], ["N", 0.1583, 0.8352, 0.6698], ["Ti", 0.8335, 0.4937, 0.6904], ["O", 0.85, 0.1893, 0.6683], ["Ti", 0.1342, 0.18, 0.9328], ["O", 0.9445, 0.8457, 0.8427], ["Zr", 0.9535, 0.9594, 0.8027], ["O", 0.377, 0.2044, 0.7839], ["Zr", 0.8211, 0.6184, 0.8214], ["Zr", 0.2411, 0.256, 0.8133], ["Ti", 0.9197, 0.3169, 0.9274], ["O", 0.0464, 0.0797, 0.8898], ["O", 0.9016, 0.5621, 0.7813], ["N", 0.2706, 0.3699, 0.8524], ["Zr", 0.5537, 0.1449, 0.7035], ["O", 0.9782, 0.486, 0.9602], ["N", 0.0782, 0.321, 0.9106], ["Ti", 0.2739, 0.8097, 0.7002], ["O", 0.3305, 0.1579, 0.9598], ["O", 0.2008, 0.9055, 0.8905], ["Ti", 0.0028, 0.3353, 0.6941], ["O", 0.0966, 0.8781, 0.7816], ["O", 0.8244, 0.6411, 0.7221], ["O", 0.9848, 0.9649, 0.6661], ["N", 0.8094, 0.689, 0.9613], ["N", 0.9226, 0.3072, 0.7792], ["Ti", 0.0846, 0.2639, 0.8696], ["Ti", 0.4579, 0.373, 0.7529], ["O", 0.3324, 0.6455, 0.9611], ["O", 0.8296, 0.1744, 0.963], ["O", 0.0219, 0.1546, 0.8272], ["O", 0.3453, 0.1928, 0.6672], ["O", 0.7008, 0.828, 0.7292], ["O", 0.4944, 0.2885, 0.8514], ["O", 0.628, 0.6045, 0.8413], ["Ti", 0.6851, 0.7069, 0.9312], ["O", 0.2734, 0.4077, 0.7782], ["Ti", 0.0804, 0.7021, 0.7678], ["O", 0.9479, 0.3138, 0.8501], ["Ti", 0.7732, 0.0255, 0.7418], ["N", 0.0181, 0.0429, 0.9583], ["O", 0.4904, 0.9986, 0.668], ["Ti", 0.3191, 0.3293, 0.6882], ["N", 0.9848, 0.4905, 0.6696], ["Zr", 0.7556, 0.3514, 0.7629], ["O", 0.4989, 0.0045, 0.9631], ["O", 0.1861, 0.577, 0.8605], ["Ti", 0.069, 0.3007, 0.7577], ["Ti", 0.7064, 0.6619, 0.7506], ["O", 0.3478, 0.996, 0.7209], ["O", 0.8433, 0.6622, 0.6657], ["Ti", 0.1596, 0.8855, 0.85], ["Zr", 0.3357, 0.9713, 0.9271], ["O", 0.6641, 0.8384, 0.9621], ["O", 0.1155, 0.7248, 0.7254], ["N", 0.8411, 0.7397, 0.903], ["N", 0.5021, 0.553, 0.7341], ["O", 0.0348, 0.6781, 0.8368], ["O", 0.3897, 0.7418, 0.7261], ["N", 0.6762, 0.3592, 0.9596], ["N", 0.4732, 0.7011, 0.7936], ["N", 0.1588, 0.3311, 0.6699], ["Zr", 0.4585, 0.1244, 0.8231], ["Zr", 0.2149, 0.0532, 0.7477], ["O", 0.9495, 0.1733, 0.725], ["O", 0.6713, 0.3384, 0.6685], ["O", 0.4896, 0.615, 0.9064], ["O", 0.1936, 0.3418, 0.9634], ["Zr", 0.6631, 0.0083, 0.9367], ["Ti", 0.6251, 0.758, 0.8206], ["N", 0.7569, 0.168, 0.9046], ["O", 0.6572, 0.8252, 0.6665], ["N", 0.9045, 0.4567, 0.8992]]}, "structure_after_r2scan": {"lattice_angstrom": [[9.228, 5.328, 0.0], [-9.228, 5.328, 0.0], [0.0, 0.0, 43.515]], "sites_fractional": [["Si", 0.9992, 0.498, 0.6311], ["Si", 0.167, 0.8337, 0.6302], ["Si", 0.9983, 0.9985, 0.6285], ["Si", 0.163, 0.3312, 0.6301], ["Si", 0.3341, 0.6706, 0.6313], ["Si", 0.3326, 0.1681, 0.6288], ["Si", 0.4971, 0.5013, 0.6302], ["Si", 0.6658, 0.8336, 0.63], ["Si", 0.4978, 0.9985, 0.63], ["Si", 0.6653, 0.3327, 0.6295], ["Si", 0.833, 0.6645, 0.6292], ["Si", 0.8323, 0.1673, 0.6311], ["C", 0.1662, 0.6661, 0.6165], ["C", 0.3327, 0.0008, 0.6156], ["C", 0.1652, 0.166, 0.615], ["C", 0.3312, 0.5013, 0.6163], ["C", 0.4996, 0.8338, 0.6154], ["C", 0.5003, 0.3358, 0.6156], ["C", 0.6661, 0.6657, 0.6161], ["C", 0.832, 0.0007, 0.6159], ["C", 0.665, 0.166, 0.6161], ["C", 0.8327, 0.4985, 0.6155], ["C", 0.999, 0.8315, 0.615], ["C", 0.9984, 0.3327, 0.6155], ["Si", 0.1666, 0.6662, 0.5725], ["Si", 0.333, 0.9999, 0.572], ["Si", 0.1662, 0.1665, 0.5718], ["Si", 0.3327, 0.5005, 0.5724], ["Si", 0.4998, 0.8333, 0.5721], ["Si", 0.5003, 0.3341, 0.572], ["Si", 0.6664, 0.6661, 0.5722], ["Si", 0.8328, 0.0004, 0.5722], ["Si", 0.6664, 0.1663, 0.5723], ["Si", 0.8334, 0.4996, 0.572], ["Si", 0.9999, 0.8327, 0.5718], ["Si", 0.9998, 0.3333, 0.5722], ["C", 0.1667, 0.5, 0.5576], ["C", 0.3333, 0.8333, 0.5576], ["C", 0.1667, 1.0, 0.5576], ["C", 0.3333, 0.3333, 0.5576], ["C", 0.5, 0.6667, 0.5576], ["C", 0.5, 0.1667, 0.5576], ["C", 0.6667, 0.5, 0.5576], ["C", 0.8333, 0.8333, 0.5576], ["C", 0.6667, 1.0, 0.5576], ["C", 0.8333, 0.3333, 0.5576], ["C", 0.0, 0.6667, 0.5576], ["C", 0.0, 0.1667, 0.5576], ["Si", 0.1667, 0.5, 0.514], ["Si", 0.3333, 0.8333, 0.514], ["Si", 0.1667, 1.0, 0.514], ["Si", 0.3333, 0.3333, 0.514], ["Si", 0.5, 0.6667, 0.514], ["Si", 0.5, 0.1667, 0.514], ["Si", 0.6667, 0.5, 0.514], ["Si", 0.8333, 0.8333, 0.514], ["Si", 0.6667, 1.0, 0.514], ["Si", 0.8333, 0.3333, 0.514], ["Si", 0.0, 0.6667, 0.514], ["Si", 0.0, 0.1667, 0.514], ["C", 0.1667, 0.6667, 0.4996], ["C", 0.3333, 0.0, 0.4996], ["C", 0.1667, 0.1667, 0.4996], ["C", 0.3333, 0.5, 0.4996], ["C", 0.5, 0.8333, 0.4996], ["C", 0.5, 0.3333, 0.4996], ["C", 0.6667, 0.6667, 0.4996], ["C", 0.8333, 0.0, 0.4996], ["C", 0.6667, 0.1667, 0.4996], ["C", 0.8333, 0.5, 0.4996], ["C", 0.0, 0.8333, 0.4996], ["C", 0.0, 0.3333, 0.4996], ["Si", 0.1667, 0.6667, 0.4562], ["Si", 0.3333, 0.0, 0.4562], ["Si", 0.1667, 0.1667, 0.4562], ["Si", 0.3333, 0.5, 0.4562], ["Si", 0.5, 0.8333, 0.4562], ["Si", 0.5, 0.3333, 0.4562], ["Si", 0.6667, 0.6667, 0.4562], ["Si", 0.8333, 0.0, 0.4562], ["Si", 0.6667, 0.1667, 0.4562], ["Si", 0.8333, 0.5, 0.4562], ["Si", 0.0, 0.8333, 0.4562], ["Si", 0.0, 0.3333, 0.4562], ["C", 1.0, 0.5, 0.4418], ["C", 0.1667, 0.8333, 0.4418], ["C", 0.0, 0.0, 0.4418], ["C", 0.1667, 0.3333, 0.4418], ["C", 0.3333, 0.6667, 0.4418], ["C", 0.3333, 0.1667, 0.4418], ["C", 0.5, 0.5, 0.4418], ["C", 0.6667, 0.8333, 0.4418], ["C", 0.5, 1.0, 0.4418], ["C", 0.6667, 0.3333, 0.4418], ["C", 0.8333, 0.6667, 0.4418], ["C", 0.8333, 0.1667, 0.4418], ["Si", 1.0, 0.5, 0.3983], ["Si", 0.1667, 0.8333, 0.3983], ["Si", 0.0, 0.0, 0.3983], ["Si", 0.1667, 0.3333, 0.3983], ["Si", 0.3333, 0.6667, 0.3983], ["Si", 0.3333, 0.1667, 0.3983], ["Si", 0.5, 0.5, 0.3983], ["Si", 0.6667, 0.8333, 0.3983], ["Si", 0.5, 1.0, 0.3983], ["Si", 0.6667, 0.3333, 0.3983], ["Si", 0.8333, 0.6667, 0.3983], ["Si", 0.8333, 0.1667, 0.3983], ["C", 0.1667, 0.6667, 0.3838], ["C", 0.3333, 0.0, 0.3838], ["C", 0.1667, 0.1667, 0.3838], ["C", 0.3333, 0.5, 0.3838], ["C", 0.5, 0.8333, 0.3838], ["C", 0.5, 0.3333, 0.3838], ["C", 0.6667, 0.6667, 0.3838], ["C", 0.8333, 0.0, 0.3838], ["C", 0.6667, 0.1667, 0.3838], ["C", 0.8333, 0.5, 0.3838], ["C", 0.0, 0.8333, 0.3838], ["C", 0.0, 0.3333, 0.3838], ["H", 0.1667, 0.6667, 0.3592], ["H", 0.3333, 0.0, 0.3592], ["H", 0.1667, 0.1667, 0.3592], ["H", 0.3333, 0.5, 0.3592], ["H", 0.5, 0.8333, 0.3592], ["H", 0.5, 0.3333, 0.3592], ["H", 0.6667, 0.6667, 0.3592], ["H", 0.8333, 0.0, 0.3592], ["H", 0.6667, 0.1667, 0.3592], ["H", 0.8333, 0.5, 0.3592], ["H", 0.0, 0.8333, 0.3592], ["H", 0.0, 0.3333, 0.3592], ["Si", 0.9973, 0.497, 0.9985], ["Si", 0.169, 0.833, 0.9979], ["Si", 0.0022, 0.0037, 0.9978], ["Si", 0.1722, 0.3327, 0.0009], ["Si", 0.3327, 0.6616, 0.9987], ["Si", 0.3313, 0.1628, 0.9992], ["Si", 0.5025, 0.5008, 0.0005], ["Si", 0.6667, 0.8313, 0.0011], ["Si", 0.4996, 0.9996, 0.0013], ["Si", 0.6692, 0.3366, 0.9995], ["Si", 0.8306, 0.67, 0.9998], ["Si", 0.8342, 0.1671, 0.0012], ["C", 0.1661, 0.6644, 0.0124], ["C", 0.3331, 0.9988, 0.0142], ["C", 0.1682, 0.1656, 0.0146], ["C", 0.3353, 0.4999, 0.0151], ["C", 0.4987, 0.8313, 0.0139], ["C", 0.499, 0.3311, 0.0138], ["C", 0.6656, 0.667, 0.0156], ["C", 0.8336, 0.9994, 0.014], ["C", 0.6673, 0.1677, 0.0145], ["C", 0.8352, 0.5028, 0.0142], ["C", 0.0025, 0.8355, 0.0127], ["C", 0.0027, 0.3335, 0.0136], ["Si", 0.1662, 0.666, 0.0569], ["Si", 0.3329, 0.9998, 0.0577], ["Si", 0.167, 0.1661, 0.0577], ["Si", 0.3338, 0.5, 0.058], ["Si", 0.4993, 0.8323, 0.0577], ["Si", 0.4993, 0.3326, 0.0575], ["Si", 0.6663, 0.6666, 0.0583], ["Si", 0.8337, 0.9997, 0.0576], ["Si", 0.6666, 0.1671, 0.0579], ["Si", 0.8339, 0.5008, 0.0575], ["Si", 0.0008, 0.834, 0.0569], ["Si", 0.0007, 0.3337, 0.0576], ["C", 0.1667, 0.5, 0.0722], ["C", 0.3333, 0.8333, 0.0722], ["C", 0.1667, 1.0, 0.0722], ["C", 0.3333, 0.3333, 0.0722], ["C", 0.5, 0.6667, 0.0722], ["C", 0.5, 0.1667, 0.0722], ["C", 0.6667, 0.5, 0.0722], ["C", 0.8333, 0.8333, 0.0722], ["C", 0.6667, 1.0, 0.0722], ["C", 0.8333, 0.3333, 0.0722], ["C", 0.0, 0.6667, 0.0722], ["C", 0.0, 0.1667, 0.0722], ["Si", 0.1667, 0.5, 0.1157], ["Si", 0.3333, 0.8333, 0.1157], ["Si", 0.1667, 1.0, 0.1157], ["Si", 0.3333, 0.3333, 0.1157], ["Si", 0.5, 0.6667, 0.1157], ["Si", 0.5, 0.1667, 0.1157], ["Si", 0.6667, 0.5, 0.1157], ["Si", 0.8333, 0.8333, 0.1157], ["Si", 0.6667, 1.0, 0.1157], ["Si", 0.8333, 0.3333, 0.1157], ["Si", 0.0, 0.6667, 0.1157], ["Si", 0.0, 0.1667, 0.1157], ["C", 0.1667, 0.6667, 0.1302], ["C", 0.3333, 0.0, 0.1302], ["C", 0.1667, 0.1667, 0.1302], ["C", 0.3333, 0.5, 0.1302], ["C", 0.5, 0.8333, 0.1302], ["C", 0.5, 0.3333, 0.1302], ["C", 0.6667, 0.6667, 0.1302], ["C", 0.8333, 0.0, 0.1302], ["C", 0.6667, 0.1667, 0.1302], ["C", 0.8333, 0.5, 0.1302], ["C", 0.0, 0.8333, 0.1302], ["C", 0.0, 0.3333, 0.1302], ["Si", 0.1667, 0.6667, 0.1736], ["Si", 0.3333, 0.0, 0.1736], ["Si", 0.1667, 0.1667, 0.1736], ["Si", 0.3333, 0.5, 0.1736], ["Si", 0.5, 0.8333, 0.1736], ["Si", 0.5, 0.3333, 0.1736], ["Si", 0.6667, 0.6667, 0.1736], ["Si", 0.8333, 0.0, 0.1736], ["Si", 0.6667, 0.1667, 0.1736], ["Si", 0.8333, 0.5, 0.1736], ["Si", 0.0, 0.8333, 0.1736], ["Si", 0.0, 0.3333, 0.1736], ["C", 1.0, 0.5, 0.1879], ["C", 0.1667, 0.8333, 0.1879], ["C", 0.0, 0.0, 0.1879], ["C", 0.1667, 0.3333, 0.1879], ["C", 0.3333, 0.6667, 0.1879], ["C", 0.3333, 0.1667, 0.1879], ["C", 0.5, 0.5, 0.1879], ["C", 0.6667, 0.8333, 0.1879], ["C", 0.5, 1.0, 0.1879], ["C", 0.6667, 0.3333, 0.1879], ["C", 0.8333, 0.6667, 0.1879], ["C", 0.8333, 0.1667, 0.1879], ["Si", 1.0, 0.5, 0.2314], ["Si", 0.1667, 0.8333, 0.2314], ["Si", 0.0, 0.0, 0.2314], ["Si", 0.1667, 0.3333, 0.2314], ["Si", 0.3333, 0.6667, 0.2314], ["Si", 0.3333, 0.1667, 0.2314], ["Si", 0.5, 0.5, 0.2314], ["Si", 0.6667, 0.8333, 0.2314], ["Si", 0.5, 1.0, 0.2314], ["Si", 0.6667, 0.3333, 0.2314], ["Si", 0.8333, 0.6667, 0.2314], ["Si", 0.8333, 0.1667, 0.2314], ["C", 0.1667, 0.6667, 0.2459], ["C", 0.3333, 0.0, 0.2459], ["C", 0.1667, 0.1667, 0.2459], ["C", 0.3333, 0.5, 0.2459], ["C", 0.5, 0.8333, 0.2459], ["C", 0.5, 0.3333, 0.2459], ["C", 0.6667, 0.6667, 0.2459], ["C", 0.8333, 0.0, 0.2459], ["C", 0.6667, 0.1667, 0.2459], ["C", 0.8333, 0.5, 0.2459], ["C", 0.0, 0.8333, 0.2459], ["C", 0.0, 0.3333, 0.2459], ["H", 0.1667, 0.6667, 0.2705], ["H", 0.3333, 0.0, 0.2705], ["H", 0.1667, 0.1667, 0.2705], ["H", 0.3333, 0.5, 0.2705], ["H", 0.5, 0.8333, 0.2705], ["H", 0.5, 0.3333, 0.2705], ["H", 0.6667, 0.6667, 0.2705], ["H", 0.8333, 0.0, 0.2705], ["H", 0.6667, 0.1667, 0.2705], ["H", 0.8333, 0.5, 0.2705], ["H", 0.0, 0.8333, 0.2705], ["H", 0.0, 0.3333, 0.2705], ["N", 0.2086, 0.6313, 0.7827], ["Ti", 0.5113, 0.3175, 0.9372], ["O", 0.4828, 0.1564, 0.9116], ["N", 0.7764, 0.7347, 0.7917], ["O", 0.4991, 0.7539, 0.8519], ["Zr", 0.4745, 0.4395, 0.8757], ["O", 0.1307, 0.4239, 0.7274], ["O", 0.1899, 0.8415, 0.9605], ["O", 0.4819, 0.5014, 0.6689], ["Zr", 0.6774, 0.2772, 0.8814], ["O", 0.6459, 0.1883, 0.7933], ["N", 0.6463, 0.0312, 0.7305], ["Zr", 0.5248, 0.6884, 0.6991], ["O", 0.3451, 0.6884, 0.6695], ["Ti", 0.6061, 0.9335, 0.8711], ["N", 0.6272, 0.0926, 0.8486], ["N", 0.3346, 0.8869, 0.8329], ["Ti", 0.9955, 0.4857, 0.8612], ["Ti", 0.3602, 0.5032, 0.9385], ["O", 0.8224, 0.3344, 0.7174], ["O", 0.0922, 0.1074, 0.7732], ["O", 0.0325, 0.913, 0.7241], ["Zr", 0.3084, 0.6876, 0.8272], ["O", 0.2281, 0.0556, 0.8328], ["Ti", 0.0035, 0.8406, 0.6864], ["O", 0.3441, 0.3281, 0.9143], ["O", 0.7971, 0.9942, 0.7839], ["Zr", 0.836, 0.5364, 0.9343], ["O", 0.7629, 0.9277, 0.8424], ["O", 0.567, 0.2746, 0.7336], ["O", 0.7942, 0.4221, 0.8436], ["N", 0.6382, 0.4392, 0.9055], ["Ti", 0.3418, 0.5914, 0.7622], ["N", 0.2875, 0.2295, 0.7263], ["Ti", 0.8791, 0.8848, 0.8815], ["N", 0.5082, 0.5056, 0.9604], ["O", 0.7217, 0.8867, 0.9035], ["Zr", 0.8106, 0.153, 0.8156], ["O", 0.6295, 0.4531, 0.7778], ["O", 0.483, 0.9045, 0.906], ["N", 0.1636, 0.8326, 0.67], ["Ti", 0.8305, 0.4788, 0.6914], ["O", 0.8352, 0.1776, 0.6686], ["Ti", 0.1367, 0.169, 0.9334], ["O", 0.9506, 0.8344, 0.8428], ["Zr", 0.9522, 0.9411, 0.802], ["O", 0.3718, 0.1808, 0.7834], ["Zr", 0.8294, 0.6072, 0.8238], ["Zr", 0.2393, 0.2367, 0.8125], ["Ti", 0.9247, 0.3082, 0.9273], ["O", 0.0484, 0.0656, 0.8907], ["O", 0.9042, 0.549, 0.7839], ["N", 0.2722, 0.348, 0.8523], ["Zr", 0.5867, 0.1362, 0.703], ["O", 0.9771, 0.4803, 0.9604], ["N", 0.0787, 0.3051, 0.9104], ["Ti", 0.2828, 0.8028, 0.7006], ["O", 0.3278, 0.1544, 0.9604], ["O", 0.2016, 0.8893, 0.891], ["Ti", 0.0021, 0.3204, 0.6937], ["O", 0.1014, 0.8604, 0.7818], ["O", 0.8104, 0.5794, 0.7279], ["O", 0.9956, 0.9831, 0.6661], ["N", 0.8119, 0.6793, 0.9611], ["N", 0.9259, 0.295, 0.7786], ["Ti", 0.0855, 0.2467, 0.8694], ["Ti", 0.4538, 0.3471, 0.7522], ["O", 0.3355, 0.6408, 0.9611], ["O", 0.8271, 0.1671, 0.9631], ["O", 0.0238, 0.1348, 0.8273], ["O", 0.3396, 0.1881, 0.6663], ["O", 0.711, 0.7942, 0.7285], ["O", 0.4998, 0.2715, 0.852], ["O", 0.6328, 0.5893, 0.8425], ["Ti", 0.6856, 0.7004, 0.9315], ["O", 0.2699, 0.388, 0.7774], ["Ti", 0.0825, 0.6851, 0.7678], ["O", 0.9475, 0.2943, 0.8499], ["Ti", 0.782, 0.9934, 0.7399], ["N", 0.0166, 0.0374, 0.9589], ["O", 0.49, 0.9951, 0.6676], ["Ti", 0.3184, 0.3201, 0.6889], ["N", 0.9862, 0.4837, 0.6711], ["Zr", 0.7592, 0.3502, 0.7632], ["O", 0.5014, 0.9972, 0.9631], ["O", 0.1898, 0.5547, 0.861], ["Ti", 0.0658, 0.2808, 0.7569], ["Ti", 0.7006, 0.631, 0.7521], ["O", 0.3586, 0.9833, 0.7209], ["O", 0.8443, 0.6601, 0.6679], ["Ti", 0.1664, 0.8732, 0.8504], ["Zr", 0.337, 0.9561, 0.9273], ["O", 0.667, 0.8319, 0.9624], ["O", 0.1272, 0.7107, 0.7262], ["N", 0.8382, 0.7271, 0.9032], ["N", 0.4982, 0.5271, 0.7334], ["O", 0.0407, 0.6645, 0.839], ["O", 0.3906, 0.7207, 0.7267], ["N", 0.6737, 0.3517, 0.9603], ["N", 0.4717, 0.6781, 0.794], ["N", 0.1576, 0.3226, 0.67], ["Zr", 0.4622, 0.1097, 0.8227], ["Zr", 0.2182, 0.031, 0.7467], ["O", 0.9508, 0.1561, 0.7238], ["O", 0.6692, 0.3373, 0.6682], ["O", 0.4945, 0.6056, 0.9064], ["O", 0.1958, 0.3374, 0.9632], ["Zr", 0.6647, 0.9995, 0.9366], ["Ti", 0.6252, 0.7376, 0.8206], ["N", 0.7597, 0.1599, 0.9052], ["O", 0.6592, 0.8215, 0.6671], ["N", 0.9084, 0.446, 0.8995]]}, "definitions": "The barrier for holes is the channel's valence edge less the insulator's, and that for electrons is the insulator's conduction edge less the channel's. By our own rule, the glass's valence edge passes over one filled level for every 20 anions, which in oxides usually puts it 0.2 to 0.7 eV under the highest, and with nitrogen can put it further. Its conduction edge passes over up to as many empty levels that are spread over fewer than ten atoms.", "run_times": ["r²SCAN and HSE06 on the channel's crystal (8 atoms): 8 s on 16 vCPUs (Intel Xeon).", "melt, quench and vibrations of the glass with PET-MAD, 6 runs (104 atoms): 2,032 to 2,480 s each on 4 vCPUs (AMD EPYC).", "r²SCAN relaxation of the glass in the DFT code, 6 runs (104 atoms): 217 to 695 s each on 16 vCPUs (Intel Xeon).", "levels of the glass in the DFT code, once with HSE06 and twice with dielectric-dependent PBE0, 6 runs (104 atoms): 443 to 701 s each on 16 vCPUs (Intel Xeon).", "melt and quench of the insulator on the channel with PET-MAD, 10 runs (280 atoms): 1,261 to 2,161 s each on 16 vCPUs (AMD EPYC).", "r²SCAN relaxation of the stack in the DFT code, 10 runs (376 atoms): 255 to 685 s each on 16 vCPUs (Intel Xeon)."]}